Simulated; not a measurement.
{"reaction": "[Ni(H₂O)₆]²⁺ + C₂H₂N₃⁻ ⇌ [Ni(C₂H₂N₃)(H₂O)₅]⁺ + H₂O", "what": "Binding of C₂H₂N₃⁻, to give Ni(II) with 1 × 1,2,3-triazole, at a net charge of +1", "ligand": {"name": "1,2,3-triazole", "as_a_neutral_molecule": "C₂H₃N₃", "SMILES_without_its_movable_protons,_and_with_its_donors_numbered": "c1c[n-:1][n:2][n:3]1"}, "about": "An equilibrium in water at 25 °C and infinite dilution, of the sort that decides what wet etches, cleans and polishes dissolve and keep in solution. A complex here has one central atom, and is given in its lowest form found, with whatever number of bound waters that has. Ions and ligands are crossed to fill series, so many of these species would really precipitate, polymerise or react further, or form too slowly to be seen, and none of that is considered.", "series": ["Binding of C₂H₂N₃⁻, to give M(II) with 1 × 1,2,3-triazole, at a net charge of +1", "Binding of L, with a charge of −1, to give Ni(II) with 1 × L, at a net charge of +1", "Binding of C₂H₂N₃⁻, to give Ni(II) with n × 1,2,3-triazole, at a net charge of +2 − n"], "method": {"solvent": "There are two models of the water, both inside a continuum. The fuller one gives each solute 12 explicit outer waters, beyond any that are bound to its centre. The other has no outer waters. The continuum has no hydrogen bonds, and hydrates small or highly charged ions too weakly, so without outer waters a reaction that neutralises charge is often too favourable by many powers of ten.", "structures": "The learned potential OrbMol-v2, with a cheap continuum and corrections from DFT, searched the number of bound waters, the donors, the protons' places, the shape and the conformation. The lowest forms were then relaxed in B3LYP-D4 by PySCF, in C-PCM water with SMD's radii, with def2-SVP on H to F, def2-TZVP on heavier atoms (less the main groups' f functions), and diffuse functions on N, chalcogens and halogens. They were ranked by their free energy in ωB97M-V, the main method, less 8 kJ/mol for each bound water, which is our estimate of its gain from outer waters. The lowest was given outer waters, as were any close second and any likely form with one or two more bound waters, which may last only among outer ones. The lowest of those was then taken, by that method and the potential's vibrations, or by DFT's own where those were in doubt. It's used in every method. The model with no outer waters uses the form from which that cluster was begun, which needn't be its own lowest. Except under its clusters, a species is described below as it is with no outer waters.", "outer_waters": "The learned potential searched about 250 arrangements of the outer waters on that form, and B3LYP-D4 relaxed the whole of the likeliest cluster in which the solute keeps its protons and ligands. Its vibrations are from one-sided differences of DFT's forces, less the potential's estimate of their anharmonic error. A solute X has the chemical potential of X(H₂O)₁₂, less that of (H₂O)₁₂ at a twelfth of the liquid's concentration. One minimum so stands for the liquid's many arrangements. Bound waters may come off as it relaxes, which leaves more than 12 outer ones, and those further ones are subtracted at water's own chemical potential. The solute's conformation isn't searched again among the waters, so it may keep an inner hydrogen bond that they would really open. A free ligand, or an ion with only water's ligands, usually has the mean of two or three independent searches. Any CCSD(T) value with outer waters is ωB97M-V's, plus what CCSD(T) changes in the reaction without them, in which each proton is for this counted as H₃O⁺ less H₂O. There is none if a species has another form among the waters.", "free_energies": "All methods share the terms for nuclear motion: a rigid rotor with B3LYP-D4's unscaled harmonic vibrations, from differences of its forces, with Grimme's free-rotor entropy for modes under about 100 cm⁻¹. Small imaginary wavenumbers, which waters' nearly free turns often give, count as real. The terms include the spin's multiplicity and the symmetry number, which for a complex and its clusters is that of its donors on the nearest ideal polyhedron, halved if it's chiral and its ligand isn't. A linear complex has the whole molecule's, if that is larger. Other forms, conformers and orbital degeneracy aren't counted. Solutes are at 1 mol/L, and water is the pure liquid.", "energies": "Final energies are single points by PySCF, in the def2-TZVPD basis with density fitting, in SMD's continuum of water at 25 °C, with SMD18's radii for Br and I and at least 2 Å for each metal. Elements past Kr have def2's scalar-relativistic core potentials, and there is no other relativity, no spin–orbit coupling and no counterpoise correction. The second continuum is C-PCM, with 1.2 times the van der Waals radii (1.32 Å for H, and at least 2.4 Å for metals) and no surface tensions. The values in a vacuum are on the same structures. There most ions with two or more negative charges don't bind their last electrons, which only the basis holds in. Open shells are unrestricted. Several fillings of the centre's open shell were tried where its levels lie close. ", "water": "With outer waters, a water molecule's chemical potential is the step from (H₂O)₁₂ to (H₂O)₁₃, by the means of about 16 searches of each. Without them, it's that of one molecule in the continuum, at 55.34 mol/L.", "properties": "Charges, spins and Wiberg's bond orders are of ωB97M-V's orbitals in SMD, in intrinsic atomic orbitals that are built on the free atoms' Hartree–Fock orbitals. The frontier levels are that calculation's too, where the lowest empty one is often a diffuse state, and the dipole is about the centre of mass.", "tests": "Of 464 species that were searched again with twice the starts, 13 came out over 14 kJ/mol lower with outer waters, which is 2.5 powers of ten in a constant, and 13 as much higher. The largest fall was 25 kJ/mol. Of 925 searches of outer waters on ions that had several, 1 ended over 25 kJ/mol above their middle one, or the lower of two. Such a stray is left out, but wouldn't be noticed in a complex with a ligand, which nearly always has only one. In 189 reactions with no outer waters, ωB97M-V/def2-QZVPPD was 2.9 kJ/mol from the main method on average (4.2% of their free energies' mean size). In 189 reactions with no outer waters, ωB97M-V by Psi4 was 0.9 kJ/mol from the main method on average (1.3% of their free energies' mean size).", "runs": "The runs below include those on rival forms, whose warnings needn't apply to the forms that are used."}, "results": [{"model": "with 12 outer waters", "equation": "[Ni(H₂O)₆]²⁺ + C₂H₂N₃⁻ ⇌ [Ni(C₂H₂N₃)(H₂O)₅]⁺ + H₂O", "known_error": "Against 553 binding constants that were measured, or follow from measured constants, ωB97M-V's values with 12 outer waters were 2.5 powers of ten off on average (50% of their mean size), with a mean error of +1.8. The other methods' average misses were: PBE0-D3(BJ) 3.3, r²SCAN-D4 2.9, CCSD(T) 2.5 (on 131). Between like-charged cases that differ only in the ion or the ligand, the 2741 changes were off by 67% of their measured mean size, and 92% of the 1754 of a power of ten or more had the right sign. Within one oxidation state, the 2708 changes were off by 67% of their measured mean size, and 92% of the 1736 of a power of ten or more had the right sign. The check of ωB97M-V, whose marks were 2 powers of ten, 50% and 85%, was missed. For the 270 with a ligand that we class, like this one, as binding by one donor, the mean error was +0.3, with a standard deviation of 1.9. For the 137 with this case's charges, the mean error was +1.3, with a standard deviation of 2.0. For the 43 with this ion, the mean error was +3.4, with a standard deviation of 2.5. Too few have this ligand to give an error for those.", "scatter": "Independent searches of one solute's outer waters scatter by about 6 kJ/mol, which here is a standard deviation of about 1.3 in the value.", "log₁₀ K of binding": {"ωB97M-V": 5.8, "PBE0-D3(BJ)": 6.9, "r²SCAN-D4": 6.3}, "agreement": "The 3 methods agree in sign, and span 1.1, or 19% of ωB97M-V's value. They share the structures and the model of the water, whose errors aren't in that spread."}, {"model": "with no outer waters", "equation": "[Ni(H₂O)₆]²⁺ + C₂H₂N₃⁻ ⇌ [Ni(C₂H₂N₃)(H₂O)₅]⁺ + H₂O", "known_error": "Against 553 binding constants that were measured, or follow from measured constants, ωB97M-V's values with no outer waters were 9.3 powers of ten off on average (185% of their mean size), with a mean error of +9.3. The other methods' average misses were: PBE0-D3(BJ) 10.0, r²SCAN-D4 10.1, LC-ωPBE-D3(BJ) 10.4, CCSD(T) 9.1 (on 188). Between like-charged cases that differ only in the ion or the ligand, the 2741 changes were off by 121% of their measured mean size, and 93% of the 1754 of a power of ten or more had the right sign. Within one oxidation state, the 2708 changes were off by 120% of their measured mean size, and 93% of the 1736 of a power of ten or more had the right sign. The check of ωB97M-V, whose marks were 2 powers of ten, 50% and 85%, was missed. For the 270 with a ligand that we class, like this one, as binding by one donor, the mean error was +6.9, with a standard deviation of 5.1. For the 137 with this case's charges, the mean error was +7.7, with a standard deviation of 4.2. For the 43 with this ion, the mean error was +9.3, with a standard deviation of 5.4. Too few have this ligand to give an error for those.", "log₁₀ K of binding": {"ωB97M-V": 10.5, "PBE0-D3(BJ)": 11.8, "r²SCAN-D4": 11.8, "LC-ωPBE-D3(BJ)": 12.3}, "agreement": "The 4 methods agree in sign, and span 1.8, or 17% of ωB97M-V's value. They share the structures and the model of the water, whose errors aren't in that spread.", "in_another_continuum": {"ωB97M-V in C-PCM": 13.5}}], "free_energy's_parts_kJ_per_mol": {"ωB97M-V energy in a vacuum": -924.6, "ωB97M-V SMD solvation": 843.9, "B3LYP-D4 nuclear motion, with spin and symmetry": 20.9, "total with no outer waters": -59.8, "ωB97M-V change to the model with outer waters": 26.7, "total with 12 outer waters": -33.1}, "species": [{"species": "[Ni(H₂O)₆]²⁺", "spin": "triplet", "spins_tried": ["triplet"], "ωB97M-V_⟨S²⟩": 2.003, "coordination_number": 6, "shape": "octahedral", "bonds_to_the_centre": [{"donor": "H₂O", "B3LYP-D4_lengths_Å": [2.083, 2.084, 2.085, 2.086, 2.086, 2.088], "ωB97M-V_bond_orders": [0.17, 0.17, 0.17, 0.17, 0.17, 0.16]}], "ωB97M-V_charges_e": {"Ni": 1.42, "H₂O, on average": 0.1}, "ωB97M-V_spin_on_the_centre": 1.78, "most_positive_proton": {"on": "O", "ωB97M-V_charge_e": 0.436, "B3LYP-D4_bond_length_Å": 0.972}, "ωB97M-V_levels_eV": {"highest filled": -11.33, "lowest empty": 0.349}, "ωB97M-V_dipole_D": 3.65, "ωB97M-V_SMD_solvation_energy_kJ_per_mol": -916.6, "B3LYP-D4_zero_point_energy_kJ_per_mol": 390.5, "B3LYP-D4_symmetric_stretch_of_the_bonds_to_the_centre_cm⁻¹": 361, "symmetry_number": 24, "searched": {"relaxations by the learned potential": 264, "constitutions ranked by DFT": 7, "forms that DFT began to relax": 5}, "its_clusters_with_outer_waters": [{"hydrogen_bonds_given_to_the_outer_waters": 12, "hydrogen_bonds_taken_from_them": 6, "ωB97M-V_charge_on_them_e": 0.51, "B3LYP-D4_bonds_to_the_centre_Å": {"H₂O": [2.1, 2.103, 2.104, 2.112, 2.113, 2.114]}, "ωB97M-V_chemical_potential_less_that_with_no_outer_waters_kJ_per_mol": -19.2}, {"hydrogen_bonds_given_to_the_outer_waters": 12, "hydrogen_bonds_taken_from_them": 5, "ωB97M-V_charge_on_them_e": 0.55, "B3LYP-D4_bonds_to_the_centre_Å": {"H₂O": [2.098, 2.099, 2.101, 2.102, 2.119, 2.124]}, "ωB97M-V_chemical_potential_less_that_with_no_outer_waters_kJ_per_mol": -19.9}, {"hydrogen_bonds_given_to_the_outer_waters": 12, "hydrogen_bonds_taken_from_them": 5, "ωB97M-V_charge_on_them_e": 0.56, "B3LYP-D4_bonds_to_the_centre_Å": {"H₂O": [2.079, 2.094, 2.108, 2.108, 2.121, 2.14]}, "ωB97M-V_chemical_potential_less_that_with_no_outer_waters_kJ_per_mol": -19.3}]}, {"species": "C₂H₂N₃⁻", "spin": "singlet", "ωB97M-V_most_negative_donor's_charge_e": -0.39, "ωB97M-V_levels_eV": {"highest filled": -8.649, "lowest empty": 1.586}, "ωB97M-V_dipole_D": 5.22, "ωB97M-V_SMD_solvation_energy_kJ_per_mol": -267.9, "B3LYP-D4_zero_point_energy_kJ_per_mol": 119.5, "symmetry_number": 2, "searched": {"relaxations by the learned potential": 132, "constitutions ranked by DFT": 1, "forms that DFT began to relax": 2}, "its_clusters_with_outer_waters": [{"hydrogen_bonds_given_to_the_outer_waters": 0, "hydrogen_bonds_taken_from_them": 5, "ωB97M-V_charge_on_them_e": -0.35, "ωB97M-V_chemical_potential_less_that_with_no_outer_waters_kJ_per_mol": -11.2}, {"hydrogen_bonds_given_to_the_outer_waters": 0, "hydrogen_bonds_taken_from_them": 5, "ωB97M-V_charge_on_them_e": -0.39, "ωB97M-V_chemical_potential_less_that_with_no_outer_waters_kJ_per_mol": -6.7}, {"hydrogen_bonds_given_to_the_outer_waters": 0, "hydrogen_bonds_taken_from_them": 4, "ωB97M-V_charge_on_them_e": -0.36, "ωB97M-V_chemical_potential_less_that_with_no_outer_waters_kJ_per_mol": -7.9}]}, {"species": "[Ni(C₂H₂N₃)(H₂O)₅]⁺", "spin": "triplet", "spins_tried": ["triplet"], "ωB97M-V_⟨S²⟩": 2.003, "coordination_number": 6, "shape": "octahedral", "opposite_each_other": ["H₂O and H₂O", "H₂O and H₂O", "H₂O and ring N (like atom 2) of C₂H₂N₃"], "bonds_to_the_centre": [{"donor": "ring N (like atom 2) of C₂H₂N₃", "B3LYP-D4_lengths_Å": [2.009], "ωB97M-V_bond_orders": [0.26]}, {"donor": "H₂O", "B3LYP-D4_lengths_Å": [2.093, 2.114, 2.116, 2.117, 2.118], "ωB97M-V_bond_orders": [0.16, 0.15, 0.15, 0.16, 0.16]}], "ωB97M-V_charges_e": {"Ni": 1.38, "C₂H₂N₃": -0.73, "H₂O, on average": 0.07}, "ωB97M-V_spin_on_the_centre": 1.76, "most_positive_proton": {"on": "O", "ωB97M-V_charge_e": 0.435, "B3LYP-D4_bond_length_Å": 0.971}, "ωB97M-V_levels_eV": {"highest filled": -9.346, "lowest empty": 0.532}, "ωB97M-V_dipole_D": 8.1, "ωB97M-V_SMD_solvation_energy_kJ_per_mol": -309.9, "B3LYP-D4_zero_point_energy_kJ_per_mol": 454.7, "symmetry_number": 4, "searched": {"relaxations by the learned potential": 176, "constitutions ranked by DFT": 19, "forms that DFT began to relax": 9}, "B3LYP-D4_harmonic_wavenumbers_cm⁻¹": "43 64 79 84 102 120 124 125 138 144 148 153 176 192 232 254 264 317 320 322 345 349 354 441 465 482 548 562 576 592 594 666 736 813 815 835 891 979 997 1098 1138 1250 1272 1284 1462 1467 1581 1582 1584 1586 1588 3252 3267 3424 3433 3750 3750 3751 3795 3796 3822 3823 3825", "B3LYP-D4_atoms_Å": "Ni 0.000 0.000 0.000; C -0.615 -4.045 -0.016; C 0.022 -3.906 1.220; N 0.289 -2.596 1.392; N -0.167 -1.978 0.310; N -0.716 -2.815 -0.559; H -0.991 -4.933 -0.521; H 0.290 -4.653 1.965; O 1.035 0.039 1.847; O -1.872 0.421 0.886; O 1.882 -0.146 -0.956; O -0.920 -0.381 -1.869; O 0.149 2.071 -0.260; H 0.605 0.560 2.543; H 0.939 -0.906 2.118; H -2.284 -0.368 1.274; H -1.826 1.065 1.612; H 2.542 -0.597 -0.404; H 1.844 -0.664 -1.777; H -1.790 0.035 -1.978; H -1.093 -1.349 -1.779; H 0.875 2.326 -0.852; H -0.645 2.491 -0.630", "its_clusters_with_outer_waters": [{"hydrogen_bonds_given_to_the_outer_waters": 8, "hydrogen_bonds_taken_from_them": 6, "ωB97M-V_charge_on_them_e": 0.21, "B3LYP-D4_bonds_to_the_centre_Å": {"ring N (like atom 2) of C₂H₂N₃": [2.045], "H₂O": [2.096, 2.107, 2.117, 2.132, 2.138]}, "ωB97M-V_chemical_potential_less_that_with_no_outer_waters_kJ_per_mol": -10.4}], "the_first_cluster's_B3LYP-D4_atoms_Å": "Ni 0.000 0.000 0.000; C -0.675 -4.022 0.685; C 0.647 -3.932 1.117; N 1.034 -2.650 0.957; N -0.004 -1.994 0.452; N -1.049 -2.792 0.277; H -1.354 -4.872 0.652; H 1.318 -4.691 1.514; O 1.519 0.210 1.489; O -1.480 0.505 1.450; O 1.578 -0.117 -1.375; O -1.481 -0.466 -1.440; O -0.059 2.032 -0.552; H 1.137 0.648 2.296; H 1.708 -0.713 1.746; H -2.149 -0.222 1.603; H -1.060 0.742 2.306; H 2.264 -0.790 -1.147; H 1.258 -0.293 -2.288; H -2.278 0.127 -1.480; H -1.805 -1.352 -1.188; H 0.012 2.185 -1.531; H -0.891 2.473 -0.271; O 0.973 4.010 2.755; H 1.390 3.928 1.861; H 0.259 4.655 2.642; O 2.076 3.569 0.245; H 1.303 3.008 -0.007; H 2.787 2.912 0.441; O 0.335 2.571 -3.182; H -0.298 3.192 -3.573; H 1.169 3.090 -3.038; O 0.140 -0.165 -3.731; H -0.568 -0.362 -3.082; H 0.213 0.814 -3.694; O -5.201 -0.692 -0.208; H -4.735 0.027 -0.697; H -5.956 -0.262 0.220; O -2.530 2.752 0.398; H -2.855 3.459 0.975; H -2.305 1.983 0.978; O 2.612 3.880 -2.479; H 2.483 3.887 -1.500; H 2.673 4.813 -2.736; O 3.367 -1.930 -0.392; H 4.002 -1.446 0.158; H 2.653 -2.219 0.231; O 3.847 1.503 0.764; H 4.130 1.159 -0.097; H 3.066 0.954 1.009; O 0.183 1.510 3.401; H 0.315 1.356 4.348; H 0.428 2.459 3.228; O -3.223 -1.497 1.548; H -2.622 -2.054 1.003; H -3.957 -1.233 0.942; O -3.626 1.164 -1.493; H -3.859 1.587 -2.333; H -3.357 1.890 -0.877"}], "run_times": ["a search by a learned potential (OrbMol-v2, with a cheap continuum), with single points by B3LYP-D4 in C-PCM water in PySCF, 3 runs (3 to 19 atoms): 18 to 114 s each on 8 vCPUs (AMD EPYC, Intel Xeon).", "relaxation of the likeliest forms by B3LYP-D4 in C-PCM water, in PySCF, 2 runs (19 to 23 atoms): 481 to 1,046 s each on 8 vCPUs (AMD EPYC, Intel Xeon).", "a search by a learned potential (OrbMol-v2, with a cheap continuum), with single points and forces by B3LYP-D4 in C-PCM water in PySCF, 2 runs (19 to 23 atoms): 189 to 1,026 s each on 8 vCPUs (AMD EPYC).", "relaxation of the likeliest forms by B3LYP-D4 in C-PCM water, in PySCF, 2 runs (3 to 7 atoms): 17 to 43 s each on 4 vCPUs (AMD EPYC).", "vibrations by B3LYP-D4 in C-PCM water, in PySCF, 2 runs (3 to 7 atoms): 5 to 39 s each on 4 vCPUs (AMD EPYC, Intel Xeon).", "def2-TZVPD single points in PySCF, in four functionals in SMD water, and in ωB97M-V also in C-PCM and a vacuum, 8 runs (3 to 23 atoms): 11 to 1,253 s each on 4 vCPUs (AMD EPYC).", "vibrations by B3LYP-D4 in C-PCM water, in PySCF, 2 runs (19 to 23 atoms): 258 to 728 s each on 16 vCPUs (AMD EPYC).", "a search of outer waters by a learned potential (OrbMol-v2, with a cheap continuum), 7 runs (43 to 59 atoms): 465 to 1,306 s each on 32 vCPUs (AMD EPYC, Intel Xeon).", "relaxation with outer waters by B3LYP-D4 in C-PCM water, in PySCF, 6 runs (43 to 55 atoms): 461 to 1,260 s each on 16 vCPUs (AMD EPYC, Intel Xeon).", "vibrations with outer waters by B3LYP-D4 in C-PCM water, in PySCF, 16 runs (43 to 59 atoms): 1,232 to 2,603 s each on 32 vCPUs (AMD EPYC, Intel Xeon).", "def2-TZVPD single points in PySCF, in three functionals in SMD water, 6 runs (43 to 55 atoms): 519 to 1,486 s each on 16 vCPUs (AMD EPYC, Intel Xeon).", "relaxation with outer waters by B3LYP-D4 in C-PCM water, in PySCF (59 atoms): 1,358 s on 32 vCPUs (AMD EPYC).", "def2-TZVPD single points in PySCF, in three functionals in SMD water (59 atoms): 1,476 s on 32 vCPUs (AMD EPYC)."]}